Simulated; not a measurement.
{"material": "amorphous Sn₇₅Zn₁₁Ge₉In₅ oxide", "family": "amorphous oxide semiconductors", "design": {"base": "Sn", "second": "Zn", "second_percent": 11, "third": "In", "third_percent": 5, "fourth": "Ge", "fourth_percent": 9}, "nominal_atomic_percent": {"Ge": 3.14, "In": 1.75, "O": 65.1, "Sn": 26.18, "Zn": 3.84}, "method": "The learned potential PET-MAD-S 1.6 cooled 6 melts of about 100 atoms (starting temperature 3100 to 3500 K) at 69 to 77 K/ps, with its pressure corrected to DFT's, to 45% of their starting temperature, and then to 300 K in a few ps. r²SCAN+rVV10 then relaxed each glass's atoms and volume at 0 K. Springs kept the hot anions from pairing. So fast a quench leaves more disorder than a real glass has, and the composition may really crystallise or unmix. VASP then calculated the cells in r²SCAN+rVV10 at one k-point, without spin. A cell counts as relaxed if no force is over 0.15 eV/Å. A learned potential proposes how the ions follow a strain or a field, and directions in which it slides are pinned. That can leave one cell's modulus a fifth too high. The moduli are Voigt's averages, an upper bound. Neighbours are counted within 1.32 times the cation's usual distance to its three nearest anions, and their means are over the cations. The mean bond length averages each kind of bond's median. The formation energy is from the elements' crystals and molecules, whose runs had their own cutoff and k-meshes, with no correction. The electrons' responses are plain r²SCAN's. ε∞ is from our DFT code, by perturbation theory on a 3×3×3 mesh, with the cells as VASP had relaxed them. The ions' part of κ is VASP's, with Born charges from a finite field at one k-point. The spectrum is VASP's, of independent electrons on a 3×3×3 mesh, with the empty bands raised by HSE06's shift. Tauc's line is fitted where α is 30,000 to 200,000 per cm, and no gap is given where it ends well below the cells' lowest transitions. The index is at 633 nm, from our DFT code's ε∞, with that spectrum's dispersion.", "check_against_measurements": {"summary": "Against measurements on dense films and bulk glasses of oxides and oxynitrides, this method's mean error, and its root-mean-square error in a change, were: density 1% low and 5% (45 cases); Young's modulus 18% low and 21% (29 cases); index 1% high and 3% (34 cases); dielectric constant κ 3% low and 37% (76 cases); Tauc gap 13% low and 23% (31 cases, and 1 with no value). Over amorphous materials of all sorts, they were 1% high and 2% for 50 bond lengths, and 1% high and 13% for 53 coordination numbers. No formation energy or thermal conductivity was compared. Those cases had ε∞ from VASP's finite field at one k-point, so the index and κ with our DFT code's ε∞ haven't been compared with measurements.", "properties": {"density": {"bar": "met", "least_change_taken_as_resolved": "12%"}, "Young's modulus": {"bar": "missed, with an error in a change of 21% (23% among films), against a bar of 11% and 64% for predicting no change", "least_change_taken_as_resolved": "26%"}, "refractive index": {"bar": "missed, with an error in a change of 4.1% among films, against a bar of 3.5% and 19% for predicting no change", "least_change_taken_as_resolved": "7%"}, "dielectric constant κ": {"bar": "missed, with an error in a change of 37% (45% among films), against a bar of 15% and 90% for predicting no change", "least_change_taken_as_resolved": "57%"}, "mean bond length": {"bar": "missed, with an error in a change of 2.7% among films, against a bar of 2% and 22% for predicting no change", "least_change_taken_as_resolved": "4%"}, "mean coordination number": {"bar": "missed, with an error in a change of 13% (15% among films), against a bar of 10% and 69% for predicting no change", "least_change_taken_as_resolved": "17%"}}}, "density_g_per_cm3": {"mean": 6.375, "standard_error": 0.059, "cells": 6}, "youngs_modulus_gpa": {"mean": 124.809, "standard_error": 2.971, "cells": 6}, "refractive_index": {"mean": 2.112, "standard_error": 0.017, "cells": 4}, "static_dielectric_constant": {"mean": 13.992, "standard_error": 0.508, "cells": 4}, "mean_coordination": {"mean": 5.632, "standard_error": 0.034, "cells": 6}, "mean_bond_length_angstrom": {"mean": 2.047, "standard_error": 0.003, "cells": 6}, "formation_energy_ev_per_atom": {"mean": -1.733, "standard_error": 0.006, "cells": 6}, "reuss_lower_bound_on_youngs_modulus_gpa": 116.316, "neighbours": {"Ge": {"O": {"number": 4.474, "median_distance_angstrom": 1.788}}, "In": {"O": {"number": 5.6, "median_distance_angstrom": 2.133}}, "O": {"Ge": {"number": 0.218, "median_distance_angstrom": 1.788}, "In": {"number": 0.144, "median_distance_angstrom": 2.133}, "Sn": {"number": 2.372, "median_distance_angstrom": 2.068}, "Zn": {"number": 0.285, "median_distance_angstrom": 2.026}}, "Sn": {"O": {"number": 5.892, "median_distance_angstrom": 2.068}}, "Zn": {"O": {"number": 4.826, "median_distance_angstrom": 2.026}}}, "notes_on_the_results": {"remarks": ["HSE06's highest filled and lowest empty levels at Γ, which may be a defect's, lie 2.37, 2.19, 2.03, 2.23 eV apart in the cells. It puts the six levels on each side of the gap 1.15 eV further apart, on average, than r²SCAN does.", "No Tauc gap is given, since the fitted line ends below the cells' lowest transitions.", "The cells' own indices are 2.066, 2.110, 2.142, 2.129, and those cells' mean density is 6.353 g/cm³."]}, "run_times": ["r²SCAN response to a field in our DFT code, 4 runs (98 to 100 atoms): 27 to 34 s each on one H100."]}